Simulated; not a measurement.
{"formula": "Nb4WMn5", "space_group": "P4/mmm", "property": "electric field gradients and quadrupole couplings", "method": {"name": "r²SCAN", "program": "dft", "known_error": "In our tests on 74 crystals, 83 quadrupole couplings of various elements lay typically 10% from the measured ones, and within 25% four times in five, though small ones can be far off."}, "notes": ["Spin–orbit coupling is left out, which can move the gradients at and beside W. In our tests it moved some heavy elements' by next to nothing, and Bi's in Bi₂Se₃ by over half."], "caution": "Some of these results are doubtful; see the notes after them.", "structure": {"cell": {"a": 3.033, "c": 15.207}, "sites": [["Nb", "2g", 0, 0, 0.1993], ["Nb", "2g", 0, 0, 0.3997], ["W", "1a", 0, 0, 0], ["Mn", "1d", 0.5, 0.5, 0.5], ["Mn", "2h", 0.5, 0.5, 0.0953], ["Mn", "2h", 0.5, 0.5, 0.2977]], "relaxed_in": "r²SCAN", "starting_structure": "a calculated one from the Alexandria database"}, "values": {"sites": null}, "ground_state": {"method": "r²SCAN", "program": "dft", "energy_above_hull_meV_per_atom": 115, "magnetic_order": "none"}, "notes_on_the_results": {"notes": ["The gradients are for atoms at rest. Vzz is the tensor's principal value of largest size, in 10²¹ V/m², and η its asymmetry. C_Q is the size of eQVzz/h, for ⁹³Nb, which has spin 9/2 and Q = −320 mb (Stone, IAEA, INDC(NDS)-0833, 2021). A site's number counts its element's sites in the structure's order. None is given as a value, since a gradient at Nb didn't settle.", "The gradient at Nb1 didn't settle, since its Vzz of about +0.18 changes by 0.06 on a coarser mesh of k-points.", "At Nb2, Vzz = −0.36 along c and η = 0, so ⁹³Nb has C_Q = 2.81 MHz and its highest NQR line at 0.469 MHz. A coarser mesh of k-points changes it by 15%.", "By Löwdin's projections, Nb2's d orbitals hold 4.36 electrons, and dxy + dx²−y² − (dxz + dyz)/2 − dz² is 0.00, with z along the axis of Vzz. These counts move charge from anions to cations, so they compare only between sites with like neighbours, and to about 0.03 electron. A positive imbalance makes Vzz more positive, but uneven p orbitals, which aren't counted, often outweigh it.", "Vzz at other sites: W −1.10, Mn1 +0.51, Mn2 −1.06, Mn3 +0.88.", "At another element's site that isn't called unsure, a coarser mesh of k-points may change the gradient by up to a quarter, or by 0.04 × 10²¹ V/m² where it is small."]}, "run_times": {"this_property": ["r²SCAN single point with electric field gradients (10 atoms, 2,888 k-points): 22 s on 16 vCPUs (AMD EPYC).", "r²SCAN single point with electric field gradients (10 atoms, 1,350 k-points): 36 s on 4 vCPUs (AMD EPYC).", "r²SCAN single point (10 atoms, 676 k-points): 23 s on 4 vCPUs (AMD EPYC).", "Together these used 9.8 vCPU-minutes."]}}